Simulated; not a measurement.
{"formula": "Sr4Ag", "space_group": "Pm-3m", "property": "magnetic ground state among collinear orders", "method": {"name": "r²SCAN", "program": "dft", "known_error": "On metals with no moment on V to Ni or in an f shell in our tests, it told rightly whether a magnet has a net moment or is an antiferromagnet in 4 of 7, gave moments to 7 of 18 that have no magnetic order, and made weak magnets' moments several times too large. Its competing phases and elements may have used any of our builds. Put on one zero, their energies agreed within 0.13 meV per atom in nine of ten, but about one magnetic run in fifty ended in another state."}, "notes": ["The moments are spins alone, and a site's is that within a sphere whose radius is about 0.4 of its atom's shortest bond.", "A label such as Sr1 counts that element's sites, in the structure's order.", "r²SCAN can give a metal moments that are too large, or that the real one lacks, and can choose the wrong order."], "caution": "Some of these results are doubtful; see the notes after them.", "structure": {"cell": {"a": 6.295}, "sites": [["Sr", "1a", 0, 0, 0], ["Sr", "3c", 0, 0.5, 0.5], ["Ag", "1b", 0.5, 0.5, 0.5]], "relaxed_in": "r²SCAN", "starting_structure": "a calculated one from the Alexandria database"}, "values": {"magnetic_order": "ferromagnetic", "kind_of_order_is_decided_in_this_method": true, "net_moment_μB_per_formula_unit": 0.16, "magnetisation_T": 0.007, "site_moments_μB": {"Sr1": 0.08, "Ag": -0.04}, "spin_polarisation_at_fermi_level_percent": -17, "list_of_orders": [{"order": "parallel spins", "energy_meV_per_magnetic_atom": 0}, {"order": "no moments", "energy_meV_per_magnetic_atom": 26}]}, "ground_state": {"method": "r²SCAN", "program": "dft", "energy_above_hull_meV_per_atom": 33}, "notes_on_the_results": {"notes": ["By their coarse meshes of k-points, the list's energies can be several meV off.", "The polarisation is averaged over about 0.1 eV, and is negative since it favours the minority spin.", "This is the lowest state found from four collinear starts. The list's distances and energies, per magnetic atom, are from rougher runs with fewer k-points, on the structure relaxed from parallel spins. With the two compared states relaxed and with the full k-points, the best other state lies 24 meV per magnetic atom higher. The atoms that count as magnetic here are 1/4 of the Sr."]}}